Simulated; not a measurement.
{"formula": "EuUTe4", "space_group": "Imm2", "property": "Mössbauer parameters", "of": {"nucleus": "151Eu"}, "method": {"name": "r²SCAN+rVV10", "program": "dft", "known_error": "In our tests its isomer shifts missed 26 measured ones by 1.3 mm/s on average, of a range of 14."}, "notes": ["The parameters are for atoms at rest. Velocities are for the γ ray of 21.54 keV. The coupling is eQVzz, for the ground level's tabulated quadrupole moment Q of +903 mb (Stone, IAEA, INDC(NDS)-0833, 2021).", "The isomer shift is against EuF₃, from the density at the nucleus by a straight line that is fitted to the measured shifts of 26 sites. It spreads the shifts of Eu(II) about half as widely again as they are measured. For Eu(III) it has held only in oxides and a fluoride. Beside Cl and Br, r²SCAN left that ion partly divalent, and its shift 4 mm/s too low. We haven't compared this nucleus's calculated couplings with measured ones.", "Spin–orbit coupling is left out, which can move the gradients at and beside Eu, U and Te. In our tests it moved some heavy elements' by next to nothing, and Bi's in Bi₂Se₃ by over half.", "The gradients are those of the magnetic state, whose order, uneven filling of the orbitals or slight distortion can give a site a gradient or an asymmetry that the structure's symmetry forbids.", "In a metal, Eu that is really trivalent or of intermediate valence can come out too nearly divalent, with a shift that is several mm/s too low.", "Where the asymmetry is near 1, the signs and Vzz's axis say little.", "The remaining notes are on the crystal's structure and ground state.", "r²SCAN puts Eu's filled 4f levels too high, which narrows the gap of a compound of divalent Eu or closes it, and its volume can be 5% too small.", "A partly filled 5f shell has several states in r²SCAN, and a calculation can end in one that is up to 0.1 eV per atom above the lowest, with another gap and another ranking of the magnetic orders. In our tests, r²SCAN's volumes for metals with moments on uranium ran from 4% too small to 7% too large.", "DFT can miss strong correlation in the 5f bands of uranium, so the real states at the Fermi level may be quite different.", "r²SCAN+rVV10 can give a metal moments that are too large, or that the real one lacks, and can choose the wrong order."], "caution": "Some of these results are doubtful; see the notes after them.", "structure": {"cell": {"a": 4.28, "b": 6.102, "c": 14.504}, "sites": [["Eu", "2a", 0, 0, 0], ["U", "2a", 0, 0, 0.2804], ["Te", "2b", 0, 0.5, 0.3403], ["Te", "2b", 0, 0.5, 0.932], ["Te", "4d", 0, 0.2537, 0.6495]], "relaxed_in": "r²SCAN+rVV10", "starting_structure": "a calculated one, made by putting other elements into a structure from the Materials Project or the Crystallography Open Database and relaxing it with the learned potential PET-OMat"}, "values": {"sites": {"Eu": {"isomer_shift_mm_per_s": -8.3, "quadrupole_coupling_mm_per_s": 2.14, "Vzz_1e21_V_per_m2": 1.71, "asymmetry": 0.84, "Vzz_axis": "along a"}}}, "ground_state": {"method": "r²SCAN+rVV10", "program": "dft", "energy_above_hull_meV_per_atom": 23, "magnetic_order": "antiferromagnetic", "kind_of_order_is_decided_in_this_method": false}, "notes_on_the_results": {"notes": ["At Eu, a coarser mesh of k-points changes the quadrupole coupling by 0.49 mm/s.", "No hyperfine field is given, since in our tests at Eu and Gd its contact part was 3 to 8 times the whole measured field.", "The remaining notes are on the crystal's structure and ground state.", "Another structure of this formula, one built by analogy with a form of BaUTe₄, in space group C2/m, lies 10 meV per atom below the crystal.", "The ground state's moments on uranium are the spins alone, without the orbital moments that spin–orbit coupling brings. The real moments on uranium, and their order, may be quite different, and in many such metals they vanish.", "The magnetic order is undecided, since the lowest states are too close to rank with confidence.", "Spin–orbit coupling takes the ground state's density of states at the Fermi level from 0.83 to 1.05 per eV per atom. So large a change may come from a sharp peak, and is then unreliable."]}, "run_times": {"this_property": ["r²SCAN+rVV10 single point with electric field gradients, 2 runs (12 atoms, spin-polarised): 2.3 min (240 k-points) and 5.0 min (528 k-points) on 16 vCPUs (Intel Xeon)."]}}